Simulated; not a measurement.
{"formula": "Hf3MoC4", "space_group": "R-3m", "property": "orbital make-up of the electronic states", "method": {"name": "r²SCAN, with Löwdin's projections of the states", "program": "our DFT code", "known_error": "In our tests on 61 crystals, our DFT code and VASP agreed within 0.05 eV on a centre and 1 point on a share nine times in ten, but another choice of orbitals often changes a share by 10 to 60% of itself, and typically moves a centre by 0.1 eV, or by 0.3 for an early metal's d and 0.7 for a metal's p."}, "notes": ["Our DFT code projects the states on free atoms' orbitals, made orthogonal by Löwdin's method, and our own script averages over energy, so counts and shares are approximate.", "A shell's centre is the mean energy of the middle 80% of its filled states, over all its element's atoms, and its marks are the means around their 10% and 90% points. Its count includes its share of the bonds, so a formally empty shell has one too.", "Energies are from the Fermi level, and states are counted down to −17 eV. A shell may have gaps between its marks, so its centre is a mean and needn't be a level. Weight in a distant band can pull a mark far out, and the centre too.", "Densities of states are of both spins, and are converged to about 5%, except beside narrow peaks and in dips. Those at the Fermi level are averaged over about 0.1 eV, so beside a steep edge they take in its tail.", "The rest of the states lies in shells that aren't named, such as most elements' outer s, or in no orbital, as between the atoms. Most metals' empty p shells aren't projected on, so their neighbours' counts and shares take in part of that weight.", "These states are calculated without spin–orbit coupling, which would split Hf 5d."], "values": {"filled_shells": {"Hf 5d": {"electrons_per_atom": 2.8, "centre_eV": null, "lower_mark_eV": null, "upper_mark_eV": -1.9}, "Mo 4d": {"electrons_per_atom": 4.8, "centre_eV": null, "lower_mark_eV": null, "upper_mark_eV": -0.7}, "C 2p": {"electrons_per_atom": 3.3, "centre_eV": -3.68, "lower_mark_eV": -5.8, "upper_mark_eV": -1.5}}, "states_at_the_fermi_level_per_eV_per_atom": 0.21, "mean_states_per_eV_per_atom_in_ranges_from_the_fermi_level": {"−1.5 to 0 eV": 0.24, "−0.3 to 0 eV": 0.18, "0 to 0.3 eV": 0.21, "0 to 1.5 eV": 0.36}, "shares_at_the_fermi_level_percent": {"Mo 4d": 43, "C 2p": 35, "Hf 5d": 17, "the rest": 4}, "states_at_the_fermi_level_per_eV_per_atom_of_its_element": {"Hf 5d": 0.099, "Mo 4d": 0.74, "C 2p": 0.15}}, "structure": {"cell": {"a": 3.229, "c": 31.555}, "sites": [["Hf", "3a", 0, 0, 0], ["Hf", "6c", 0, 0, 0.2477], ["Mo", "3b", 0, 0, 0.5], ["C", "6c", 0, 0, 0.1281], ["C", "6c", 0, 0, 0.3762]], "relaxed_in": "r²SCAN", "starting_structure": "a calculated one, made by putting other elements into a structure from the Materials Project or the Crystallography Open Database and relaxing it with the learned potential PET-OMat"}, "ground_state": {"method": "r²SCAN", "program": "our DFT code", "energy_above_hull_meV_per_atom": 64, "magnetic_order": "none"}, "notes_on_the_results": {"notes": ["Part of Hf 5d lies far down, among the s bands, which pull its lower mark down to −11.0 eV, and can pull its centre too, which comes out at −4.38 eV, so neither is given as a value.", "Part of Mo 4d lies far down, among the s bands, which pull its lower mark down to −9.0 eV, and can pull its centre too, which comes out at −4.11 eV, so neither is given as a value.", "Within 1.5 eV of the Fermi level the density of states, per eV and atom and averaged over about 0.1 eV, is highest (0.60) at +0.85 eV. It stays above half of that from +0.38 to +1.28 eV. Within 1.5 eV of the Fermi level it is lowest (0.16) at −0.25 eV."]}, "run_times": {"this_property": ["Our DFT code, r²SCAN single point with density of states (8 atoms, 13×13×13 k-mesh, 23×23×23 k-mesh for the density of states): 40 s on 16 vCPUs (AMD EPYC)."]}}